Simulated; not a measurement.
{"formula": "BaSrMgS3", "space_group": "Pnma", "property": "effective masses", "method": {"name": "r²SCAN+rVV10 without spin–orbit coupling or phonons, as the bare bands' conductivity masses, averaged over each edge's carriers at 300 K", "program": "The DFT code and BoltzTraP2 26.3.1", "known_error": "In our tests against HSE06 with spin–orbit coupling, r²SCAN's mean masses were 8% off for the electrons of 12 semiconductors and 13% off for the holes of nine, which were mostly too light."}, "notes": ["A carrier's mass is the harmonic mean over directions.", "The distance to the next band is the least at one k-point, among the states within 0.1 eV of the edge.", "The remaining notes are on the crystal's structure and ground state.", "The gap in r²SCAN+rVV10 is typically 20 to 30% too narrow, by our tests."], "structure": {"cell": {"a": 8.731, "b": 4.16, "c": 17.116}, "sites": [["Ba", "4c", 0.2297, 0.25, 0.0439], ["Sr", "4c", 0.0802, 0.25, 0.7814], ["Mg", "4c", 0.1229, 0.25, 0.367], ["S", "4c", 0.0122, 0.25, 0.6005], ["S", "4c", 0.179, 0.25, 0.2287], ["S", "4c", 0.3771, 0.25, 0.4205]], "relaxed_in": "r²SCAN+rVV10", "starting_structure": "a calculated one from the Open Quantum Materials Database"}, "values": {"electron_mass_mₑ": 0.52, "electron_masses_by_direction_mₑ": {"along b": 0.35, "along a": 0.61, "along c": 0.77}, "electron_density_of_states_mass_mₑ": 0.54, "effective_density_of_conduction_states_at_300_K_per_cm3": 9.9e+18, "conduction_bottom_at": "Γ", "distance_to_the_next_conduction_band_eV": 0.16, "hole_mass_mₑ": 1.5, "hole_masses_by_direction_mₑ": {"along c": 0.8, "along a": 1.7, "along b": 6.2}, "hole_density_of_states_mass_mₑ": 2.7, "effective_density_of_valence_states_at_300_K_per_cm3": 1.1e+20, "valence_top_at": "Γ", "distance_to_the_next_valence_band_eV": 0.02}, "ground_state": {"method": "r²SCAN+rVV10", "program": "dft", "energy_above_hull_meV_per_atom": 32, "magnetic_order": "none"}, "run_times": {"this_property": ["r²SCAN+rVV10 single point with band energies, 6 runs (24 atoms, 16 k-points): from 15 s (bands at 24 k-points) to 46 s (bands at 320 k-points) on 16 vCPUs (AMD EPYC), summing to 3.3 min.", "r²SCAN+rVV10 single point with band energies (24 atoms, 16 k-points, bands at 1 k-point): 16 s on 4 vCPUs (AMD EPYC).", "BoltzTraP2, band interpolation and Boltzmann transport (24 atoms, 12 bands, 548 irreducible k-points): 10 s on 4 vCPUs (AMD EPYC).", "Together these used 55 vCPU-minutes."]}}